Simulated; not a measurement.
{"formula": "LaAgAsO", "space_group": "P4/nmm", "property": "orbital make-up of the electronic states", "method": {"name": "r²SCAN, with Löwdin's projections of the states", "program": "our DFT code", "known_error": "In our tests on 61 crystals, our DFT code and VASP agreed within 0.05 eV on a centre and 1 point on a share nine times in ten, but another choice of orbitals often changes a share by 10 to 60% of itself, and typically moves a centre by 0.1 eV, or by 0.3 for an early metal's d and 0.7 for a metal's p."}, "notes": ["Our DFT code projects the states on free atoms' orbitals, made orthogonal by Löwdin's method, and our own script averages over energy, so counts and shares are approximate.", "A shell's centre is the mean energy of the middle 80% of its filled states, over all its element's atoms, and its marks are the means around their 10% and 90% points. Its count includes its share of the bonds, so a formally empty shell has one too.", "What a shell has below the lowest energy that is counted, as in the 2s bands of N, O and F, is left out, so its count can be short.", "Energies are from the Fermi level, and states are counted down to −12 eV, or −17 for As 4s. A shell may have gaps between its marks, so its centre is a mean and needn't be a level. Weight in a distant band can pull a mark far out, and the centre too.", "Densities of states are of both spins, and are converged to about 5%, except beside narrow peaks and in dips. Those at the Fermi level are averaged over about 0.1 eV, so beside a steep edge they take in its tail.", "The rest of the states lies in shells that aren't named, such as most elements' outer s, or in no orbital, as between the atoms. Most metals' empty p shells aren't projected on, so their neighbours' counts and shares take in part of that weight.", "The d shell of La is wide enough to take in part of the neighbours' states, so its weight in the filled states and at the Fermi level can be too high.", "The f shell of La is empty in the free atom, so its count is mixed in from other states, and its weight in the filled states and at the Fermi level depends much on the projection."], "values": {"filled_shells": {"La 5d": {"electrons_per_atom": 1.4, "centre_eV": -3.6, "lower_mark_eV": -6.2, "upper_mark_eV": -1.2}, "La 4f": {"electrons_per_atom": 0.2, "centre_eV": -2.65, "lower_mark_eV": -4.0, "upper_mark_eV": -0.4}, "Ag 4d": {"electrons_per_atom": 9.8, "centre_eV": -4.56, "lower_mark_eV": -5.5, "upper_mark_eV": -3.0}, "As 4s": {"electrons_per_atom": 1.7, "centre_eV": -10.59, "lower_mark_eV": -11.1, "upper_mark_eV": -6.4}, "As 4p": {"electrons_per_atom": 3.9, "centre_eV": -2.17, "lower_mark_eV": -5.1, "upper_mark_eV": -0.2}, "O 2p": {"electrons_per_atom": 4.7, "centre_eV": -3.44, "lower_mark_eV": -4.1, "upper_mark_eV": -2.5}}, "states_at_the_fermi_level_per_eV_per_atom": 0.55, "mean_states_per_eV_per_atom_in_ranges_from_the_fermi_level": {"−1.5 to 0 eV": 0.46, "−0.3 to 0 eV": 0.63, "0 to 0.3 eV": 0.39, "0 to 1.5 eV": 0.17}, "shares_at_the_fermi_level_percent": {"As 4p": 68, "Ag 4d": 14, "La 5d": 6, "O 2p": 4, "La 4f": 2, "As 4s": 1, "the rest": 5}, "states_at_the_fermi_level_per_eV_per_atom_of_its_element": {"La 5d": 0.14, "La 4f": 0.055, "Ag 4d": 0.32, "As 4s": 0.016, "As 4p": 1.5, "O 2p": 0.083}}, "structure": {"origin_choice": 2, "cell": {"a": 4.151, "c": 9.203}, "sites": [["La", "2c", 0.25, 0.25, 0.3709], ["Ag", "2a", 0.75, 0.25, 0], ["As", "2c", 0.25, 0.25, 0.8194], ["O", "2b", 0.75, 0.25, 0.5]], "relaxed_in": "r²SCAN", "starting_structure": "a calculated one from the Alexandria database"}, "ground_state": {"method": "r²SCAN", "program": "our DFT code", "energy_above_hull_meV_per_atom": 70, "magnetic_order": "none"}, "notes_on_the_results": {"notes": ["Within 1.5 eV of the Fermi level the density of states, per eV and atom and averaged over about 0.1 eV, is highest (0.64) at −0.10 eV. It stays above half of that from −1.18 to +0.23 eV. Within 1.5 eV of the Fermi level it is lowest (0.000) at the upper end of that range."]}, "run_times": {"this_property": ["Our DFT code, r²SCAN single point with density of states (8 atoms, 324 k-points, 1,792-point k-mesh for the density of states): 7 s on 16 vCPUs (AMD EPYC)."]}}